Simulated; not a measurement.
{"formula": "Mg2VN3", "space_group": "C2/c", "property": "surface energy and band edges", "of": {"face": "(1 1 1)", "termination": "N, with Mg2VN2 at 0.21 Å beneath it as cut"}, "method": {"name": "r²SCAN on a slab, with HSE06 for the band edges that are marked so", "program": "dft", "known_error": "In our tests on ten faces, ionisation energies were on average 0.4 eV off in HSE06 and 0.8 in r²SCAN, and up to 1.1 and 1.7 too low (MgO), and seven faces' affinities 0.3 and 0.4 eV off on average, and up to 0.9 and 1.2; the surface energy is untested."}, "notes": ["The cut breaks 9.0 Mg–N (2.09 to 2.11 Å) and 4.5 V–N (1.84 Å) bonds per nm², for the two new faces together.", "The slab is bare and stoichiometric. A learned potential (PET-OMat) chose its cut and starting positions, from which r²SCAN relaxed it, with its middle held. A reconstruction may have been missed."], "caution": "The crystal's structure or ground state is in some doubt; see the notes after the results.", "values": {"surface_energy_J_per_m2": 1.49, "ionisation_energy_eV": 3.88, "electron_affinity_eV": 3.17, "ionisation_energy_hse06_eV": 4.17, "electron_affinity_hse06_eV": 2.78, "gap_at_face_eV": 0.72, "tensile_surface_stress_averaged_over_directions_N_per_m": 2.1, "outer_atoms_move_out_from_slab_middle_A": {"N": 0.03}}, "structure": {"cell": {"a": 9.304, "b": 5.967, "c": 5.461, "beta": 118.22}, "sites": [["Mg", "8f", 0.1669, 0.0834, 0.0819], ["V", "4e", 0, 0.4157, 0.25], ["N", "4e", 0, 0.117, 0.25], ["N", "8f", 0.1505, 0.4347, 0.0602]], "relaxed_in": "r²SCAN", "starting_structure": "a guess, made by putting other elements into another crystal's structure, and relaxing or resizing it with learned potentials", "slab": {"atoms": 72, "thickness_A": 18.1, "surface_cell": {"a": 5.53, "b": 8.09, "gamma": 82.6}}}, "ground_state": {"method": "r²SCAN", "program": "dft", "energy_above_hull_meV_per_atom": 21, "magnetic_order": "none"}, "notes_on_the_results": {"notes": ["The remaining notes are on the crystal's structure and ground state.", "The crystal lies 21 meV per atom above another structure of this formula, one from the Materials Project in space group Cmc2_1.", "At its size, the gap in r²SCAN is typically 20 to 40% too narrow, by our tests, and can be under half the real one."]}, "run_times": {"this_property": ["The learned potential PET-OMat, first guess at the structure, which DFT may not use (12 atoms): 11 s on 4 vCPUs (AMD EPYC).", "The learned potential PET-OMat, screening and relaxations of candidate slabs, 3 runs (at most 128 atoms): from 78 s (1 face) to 4.4 min (14 faces) on 16 vCPUs, summing to 7.9 min.", "r²SCAN relaxation in a fixed cell, 6 runs (cell with vacuum): from 21 s (36 atoms, 16 k-points, 4 steps) to 67 s (60 atoms, 20 k-points, 8 steps) on 16 vCPUs (Intel Xeon), summing to 4.6 min.", "r²SCAN single point, 7 runs (cell with vacuum): from 13 s (48 atoms, 6 k-points) to 49 s (36 atoms, 36 k-points) on 16 vCPUs, summing to 3.7 min.", "r²SCAN single point, 5 runs: from 23 s (12 atoms, 200 k-points) to 36 s (36 atoms, 9 k-points, cell with vacuum) on 4 vCPUs (Intel Xeon), summing to 2.4 min.", "r²SCAN single point with band energies, 3 runs (cell with vacuum): from 47 s (60 atoms, 36 k-points, bands at 38 k-points) to 2.1 min (60 atoms, 25 k-points, bands at 29 k-points) on 16 vCPUs, summing to 4.5 min.", "r²SCAN single point with band energies, 2 runs (12 atoms, bands at 1 k-point): 13 s (5×5×5 k-mesh) and 14 s (150 k-points) on 4 vCPUs (Intel Xeon).", "HSE06 single point with band energies (12 atoms, 5×5×5 k-mesh, bands at 1 k-point): 22 s on 16 vCPUs (Intel Xeon).", "HSE06 single point, 3 runs (cell with vacuum): from 27 s (36 atoms, 9 k-points) to 2.2 min (48 atoms, 6 k-points) on 16 vCPUs (Intel Xeon), summing to 3.5 min.", "Together these used 6.7 vCPU-hours.", "These runs were for 3 cuts of its faces together."]}}